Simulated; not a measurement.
{"material": "amorphous Be₂La₂O₅ on Si₃Ge", "family": "amorphous insulators on silicon, germanium and other cubic channels", "design": {"channel": "Si3Ge", "host": "La", "guest": "Be", "share": 0.5, "nitrogen": 0}, "what": "one periodic stack of amorphous Be₂La₂O₅ and Si₃Ge(001), with two interfaces", "formula": "Be28La28Ge24O86Si64", "method": "A stack is periodic, with two abrupt interfaces on Si₃Ge(001), and has no native oxide, interlayer, hydrogen or fixed charge. The insulator has just enough extra anions to take the electrons of the faces' cut bonds. The channel is an unstrained, ordered cell of eight atoms, and not a random alloy. The insulator was melted and quenched between the faces by the learned potential PET-MAD, with every mass set to 25 u, under restraints that keep the channel whole, its back bonds free of anions, the anions apart and the film unpolarised. Then r²SCAN relaxed it for up to about eight steps at one k-point, with the channel's inner planes held, and lined up the two sides by the potentials at their atoms. The insulator's edges are medians over 6 cells of the glass alone, which PET-MAD quenched and r²SCAN relaxed. They are from PBE0 with 1/ε∞ of exact exchange, in one snapshot of PET-MAD's zero-point and 300 K vibrations. The channel's edges are HSE06's at r²SCAN's lattice, with the valence edge raised as spin–orbit coupling raises r²SCAN's. The code is our DFT code, but for the channel's lattice and spin–orbit shift and the glass's ε∞, which are VASP's.", "check_against_measurements": {"summary": "This method failed its check, against internal photoemission from one group on 12 channels and photoemission from seven groups on silicon. Between channels, a change in the insulator's conduction edge over the channel's valence edge was 0.68 eV off (root mean square), where 0.5 was allowed and predicting no change gives 0.70. A change of insulator was 0.69 eV off for electrons, against 0.64, and 0.87 for holes, against 0.92. Without silica, both were about twice as far off as predicting no change. Against internal photoemission, the conduction edges of insulators other than silica lay 0.5 eV too low on silicon, on average, and 0.5 eV too high on germanium. Barriers for holes were 0.7 eV too high on average, and Al₂O₃'s and HfO₂'s on silicon 0.9 to 2.3 eV too high. Nine of the alloy channels weren't compared, SiGe among them. The channel's gap, which the barrier for electrons subtracts, is unchecked, as are the density, the permittivity and the bonds.", "properties": {}}, "caveats": ["The potential feels no long-range field, and it sets where the ions near the interface end up, and so the interface's dipole. Melting eight pairs again in r²SCAN moved their mean barriers by up to 0.7 eV, and the standard errors leave that out.", "A stack has a gap if r²SCAN gives it over 0.3 eV at its one k-point. The others are averaged in, and the mean is unsound if they are the majority.", "By our own rule, a cell is partly crystallised if its cations' strongest Bragg peak is over half a perfect crystal's. Glassy ones have 0.15 to 0.4 of it, and some lie between.", "The hybrid's gaps of these glasses can miss those of real films by about 2 eV either way. Silica's is 9.9 eV against a measured 8.9 (Afanas'ev and Stesmans, 2000)."], "against_photoemission": "This very pair wasn't compared. In the check's AlLaO₃ on Si, the insulator's conduction edge over the channel's valence edge is within 0.1 eV of one group's measured value, and the barrier for holes is 0.36 eV above what follows from that group's gap of the insulator. In the check's LaLuO₃ on Si, the insulator's conduction edge over the channel's valence edge is 0.12 eV below one group's measured value, and the barrier for holes is 0.21 eV above what follows from that group's gap of the insulator. In the check's LaScO₃ on Si, the insulator's conduction edge over the channel's valence edge is 0.18 eV below one group's measured value, and the barrier for holes is within 0.1 eV of what follows from that group's gap of the insulator. This design may miss by another amount.", "this_stack": {"electron_barrier_ev": 1.987, "hole_barrier_ev": 2.999, "r2scan_gap_at_one_k_point_ev": 1.116}, "mean_of_all_stacks": {"electron_barrier_ev": 2.441, "hole_barrier_ev": 2.543, "percent_with_a_gap": 100.0}, "partly_crystallised": false, "strongest_bragg_peak_of_the_cations": 0.179, "mean_atom_of_the_channel_faces": {"bonds_to_insulator_anions": 2.062, "bonds_to_insulator_cations": 0.0, "bonds_along_the_face": 0.0, "share_with_under_four_bonds": 0.0}, "largest_force_left_ev_angstrom": 0.221, "quench_ps": 14.4, "structure_from_learned_potential": {"lattice_angstrom": [[10.99, 0.0, 0.0], [0.0, 10.99, 0.0], [0.0, 0.0, 30.885]], "sites_fractional": [["Si", 0.0181, 0.0225, 0.4465], ["Si", 0.2253, 0.2314, 0.4489], ["Si", 0.9762, 0.4741, 0.4472], ["Si", 0.268, 0.7727, 0.4415], ["Si", 0.4851, 0.9761, 0.4453], ["Si", 0.772, 0.2637, 0.4464], ["Si", 0.5271, 0.5197, 0.4453], ["Si", 0.7304, 0.7285, 0.4494], ["Ge", 0.1201, 0.3696, 0.4019], ["Si", 0.3774, 0.1286, 0.4051], ["Ge", 0.1216, 0.8788, 0.4004], ["Si", 0.3809, 0.6265, 0.402], ["Ge", 0.6292, 0.3726, 0.4021], ["Si", 0.8799, 0.1278, 0.4013], ["Ge", 0.6265, 0.8677, 0.4019], ["Si", 0.8753, 0.6249, 0.4045], ["Si", 0.9987, 0.249, 0.3549], ["Ge", 0.2536, 0.0054, 0.3563], ["Si", 0.9975, 0.7479, 0.3574], ["Ge", 0.2507, 0.5002, 0.3577], ["Si", 0.4991, 0.2496, 0.3578], ["Ge", 0.7517, 0.0007, 0.3573], ["Si", 0.4998, 0.7486, 0.3554], ["Ge", 0.7527, 0.5023, 0.3562], ["Si", 0.1236, 0.1264, 0.3114], ["Si", 0.3764, 0.3736, 0.3114], ["Si", 0.1236, 0.6264, 0.3114], ["Si", 0.3764, 0.8736, 0.3114], ["Si", 0.6236, 0.1264, 0.3114], ["Si", 0.8764, 0.3736, 0.3114], ["Si", 0.6236, 0.6264, 0.3114], ["Si", 0.8764, 0.8736, 0.3114], ["Si", 0.9986, 0.0014, 0.2679], ["Si", 0.2514, 0.2486, 0.2679], ["Si", 0.9986, 0.5014, 0.2679], ["Si", 0.2514, 0.7486, 0.2679], ["Si", 0.4986, 0.0014, 0.2679], ["Si", 0.7514, 0.2486, 0.2679], ["Si", 0.4986, 0.5014, 0.2679], ["Si", 0.7514, 0.7486, 0.2679], ["Ge", 0.1236, 0.3736, 0.2234], ["Si", 0.3764, 0.1264, 0.2234], ["Ge", 0.1236, 0.8736, 0.2234], ["Si", 0.3764, 0.6264, 0.2234], ["Ge", 0.6236, 0.3736, 0.2234], ["Si", 0.8764, 0.1264, 0.2234], ["Ge", 0.6236, 0.8736, 0.2234], ["Si", 0.8764, 0.6264, 0.2234], ["Si", 0.9986, 0.2486, 0.1779], ["Ge", 0.2514, 0.0014, 0.1779], ["Si", 0.9986, 0.7486, 0.1779], ["Ge", 0.2514, 0.5014, 0.1779], ["Si", 0.4986, 0.2486, 0.1779], ["Ge", 0.7514, 0.0014, 0.1779], ["Si", 0.4986, 0.7486, 0.1779], ["Ge", 0.7514, 0.5014, 0.1779], ["Si", 0.1236, 0.1264, 0.1334], ["Si", 0.3764, 0.3736, 0.1334], ["Si", 0.1236, 0.6264, 0.1334], ["Si", 0.3764, 0.8736, 0.1334], ["Si", 0.6236, 0.1264, 0.1334], ["Si", 0.8764, 0.3736, 0.1334], ["Si", 0.6236, 0.6264, 0.1334], ["Si", 0.8764, 0.8736, 0.1334], ["Si", 0.0012, 0.0016, 0.0882], ["Si", 0.2524, 0.25, 0.0888], ["Si", 0.0052, 0.4959, 0.0903], ["Si", 0.2553, 0.7489, 0.09], ["Si", 0.5014, 0.9976, 0.0885], ["Si", 0.7594, 0.2439, 0.0895], ["Si", 0.5001, 0.4989, 0.0902], ["Si", 0.755, 0.7484, 0.0904], ["Ge", 0.1141, 0.3595, 0.0427], ["Si", 0.3868, 0.1321, 0.0441], ["Ge", 0.1303, 0.8723, 0.0446], ["Si", 0.3871, 0.6322, 0.0459], ["Ge", 0.627, 0.3679, 0.0479], ["Si", 0.8968, 0.1384, 0.0413], ["Ge", 0.6291, 0.866, 0.0441], ["Si", 0.8897, 0.6315, 0.0479], ["Si", 0.0276, 0.2135, 0.9783], ["Ge", 0.2575, 0.0054, 0.9998], ["Si", 0.0208, 0.7353, 0.9994], ["Ge", 0.2397, 0.5182, 0.0055], ["Si", 0.5249, 0.2376, 0.9984], ["Ge", 0.7474, 0.0157, 0.0033], ["Si", 0.5386, 0.7148, 0.9984], ["Ge", 0.7543, 0.5061, 0.0076], ["La", 0.7437, 0.4185, 0.7506], ["Be", 0.8405, 0.234, 0.9118], ["O", 0.8007, 0.8953, 0.7841], ["O", 0.4791, 0.3007, 0.9544], ["Be", 0.0643, 0.7341, 0.7604], ["O", 0.0902, 0.3277, 0.9527], ["Be", 0.5671, 0.9407, 0.8739], ["O", 0.8967, 0.8577, 0.5842], ["O", 0.5908, 0.5502, 0.6565], ["La", 0.7528, 0.0004, 0.5255], ["O", 0.1355, 0.1066, 0.9777], ["Be", 0.8211, 0.1886, 0.6824], ["O", 0.624, 0.002, 0.5954], ["O", 0.1101, 0.7606, 0.893], ["O", 0.8404, 0.2239, 0.7299], ["O", 0.4757, 0.4601, 0.4897], ["Be", 0.1037, 0.5138, 0.5982], ["O", 0.7079, 0.1022, 0.6736], ["O", 0.8051, 0.445, 0.9572], ["Be", 0.458, 0.5205, 0.632], ["O", 0.9197, 0.3826, 0.7946], ["Be", 0.0384, 0.4777, 0.6704], ["O", 0.9598, 0.7916, 0.9565], ["O", 0.3916, 0.9417, 0.6111], ["O", 0.1247, 0.8978, 0.6588], ["Be", 0.124, 0.2513, 0.7088], ["Be", 0.9698, 0.2072, 0.8471], ["Be", 0.9349, 0.2409, 0.7703], ["O", 0.6672, 0.8376, 0.8873], ["La", 0.2187, 0.7533, 0.6139], ["O", 0.4833, 0.051, 0.7411], ["O", 0.9032, 0.89, 0.8815], ["La", 0.4281, 0.2756, 0.7422], ["La", 0.7729, 0.475, 0.6238], ["O", 0.7946, 0.6407, 0.7417], ["Be", 0.6015, 0.1998, 0.6674], ["O", 0.0908, 0.1426, 0.8576], ["La", 0.9976, 0.5052, 0.9228], ["O", 0.758, 0.6775, 0.6074], ["O", 0.4367, 0.865, 0.8804], ["O", 0.3247, 0.1036, 0.8805], ["Be", 0.9623, 0.7615, 0.9011], ["O", 0.5657, 0.7276, 0.7952], ["O", 0.6192, 0.3244, 0.6893], ["O", 0.9043, 0.314, 0.8752], ["O", 0.8785, 0.3631, 0.4628], ["O", 0.8898, 0.2227, 0.6401], ["La", 0.0527, 0.3139, 0.5352], ["O", 0.3683, 0.8803, 0.4568], ["O", 0.3042, 0.5039, 0.9527], ["La", 0.3072, 0.557, 0.5276], ["La", 0.5496, 0.2963, 0.5375], ["Be", 0.6475, 0.9952, 0.6463], ["O", 0.1121, 0.2109, 0.6007], ["La", 0.2769, 0.3206, 0.9104], ["La", 0.3943, 0.8905, 0.8025], ["O", 0.1474, 0.9031, 0.5599], ["La", 0.3387, 0.9535, 0.5363], ["La", 0.3092, 0.2933, 0.6199], ["Be", 0.3947, 0.9952, 0.9083], ["O", 0.1375, 0.559, 0.648], ["Be", 0.8607, 0.7647, 0.6209], ["O", 0.2507, 0.2974, 0.4946], ["La", 0.2885, 0.588, 0.7076], ["O", 0.4562, 0.4443, 0.5872], ["O", 0.9314, 0.1627, 0.9418], ["O", 0.633, 0.6045, 0.9838], ["O", 0.5711, 0.0027, 0.8273], ["Be", 0.7809, 0.9009, 0.9075], ["O", 0.2039, 0.4275, 0.5726], ["O", 0.2773, 0.1177, 0.7952], ["O", 0.8901, 0.6451, 0.8852], ["O", 0.2476, 0.1762, 0.7098], ["O", 0.0999, 0.6151, 0.7387], ["O", 0.3823, 0.7855, 0.7293], ["La", 0.4518, 0.5545, 0.8157], ["O", 0.0871, 0.3403, 0.6742], ["O", 0.6285, 0.1321, 0.9865], ["O", 0.1235, 0.1225, 0.4632], ["O", 0.0449, 0.7332, 0.81], ["O", 0.6009, 0.2578, 0.7846], ["O", 0.5381, 0.5057, 0.7393], ["O", 0.3881, 0.7463, 0.5537], ["Be", 0.1979, 0.1562, 0.7587], ["O", 0.1045, 0.6371, 0.5688], ["Be", 0.2252, 0.0845, 0.8418], ["O", 0.5371, 0.042, 0.9115], ["O", 0.4471, 0.3893, 0.867], ["Be", 0.5411, 0.4502, 0.6893], ["O", 0.71, 0.2038, 0.4887], ["O", 0.7775, 0.7871, 0.4943], ["O", 0.033, 0.5159, 0.4931], ["O", 0.1862, 0.9266, 0.8387], ["O", 0.4226, 0.1528, 0.5685], ["O", 0.7039, 0.2122, 0.9073], ["O", 0.9182, 0.7581, 0.6697], ["Be", 0.8396, 0.3874, 0.8379], ["La", 0.022, 0.0174, 0.6053], ["La", 0.7736, 0.7207, 0.8255], ["O", 0.9841, 0.4189, 0.6007], ["O", 0.5941, 0.8805, 0.6686], ["La", 0.3065, 0.6983, 0.913], ["O", 0.3925, 0.6513, 0.6386], ["O", 0.1206, 0.6302, 0.9826], ["O", 0.5354, 0.006, 0.4936], ["O", 0.8845, 0.138, 0.5604], ["La", 0.1086, 0.5026, 0.8036], ["O", 0.1562, 0.4633, 0.8747], ["La", 0.9917, 0.9628, 0.7993], ["Be", 0.4844, 0.0645, 0.6047], ["O", 0.9045, 0.51, 0.684], ["O", 0.2053, 0.7238, 0.4853], ["O", 0.2944, 0.9447, 0.9471], ["La", 0.6015, 0.7187, 0.7209], ["La", 0.084, 0.9839, 0.9116], ["La", 0.0016, 0.7564, 0.5207], ["O", 0.2821, 0.692, 0.8332], ["Be", 0.8176, 0.2138, 0.5945], ["Be", 0.1543, 0.774, 0.8421], ["Be", 0.0184, 0.2961, 0.6302], ["La", 0.5378, 0.1976, 0.856], ["La", 0.689, 0.0646, 0.7627], ["O", 0.4828, 0.1437, 0.6502], ["O", 0.0721, 0.2168, 0.7543], ["O", 0.6285, 0.6227, 0.4598], ["La", 0.3678, 0.9719, 0.6878], ["O", 0.9551, 0.9656, 0.4889], ["O", 0.722, 0.4631, 0.8386], ["O", 0.2957, 0.4472, 0.7701], ["O", 0.8917, 0.152, 0.8094], ["O", 0.4013, 0.4213, 0.6737], ["La", 0.5558, 0.7641, 0.6036], ["O", 0.5209, 0.6326, 0.8867], ["O", 0.71, 0.2981, 0.5856], ["O", 0.4921, 0.7706, 0.9537], ["Be", 0.6519, 0.0973, 0.9344], ["Be", 0.5467, 0.7675, 0.9037], ["Be", 0.0285, 0.8371, 0.6888], ["O", 0.0486, 0.8554, 0.7372], ["La", 0.6196, 0.4623, 0.9122], ["Be", 0.8855, 0.6425, 0.702], ["O", 0.7549, 0.9882, 0.9461]]}, "structure_after_r2scan": {"lattice_angstrom": [[10.99, 0.0, 0.0], [0.0, 10.99, 0.0], [0.0, 0.0, 30.885]], "sites_fractional": [["Si", 0.0122, 0.0274, 0.4456], ["Si", 0.2193, 0.2348, 0.4497], ["Si", 0.9708, 0.4759, 0.4461], ["Si", 0.2623, 0.7753, 0.4406], ["Si", 0.4783, 0.9787, 0.4454], ["Si", 0.7656, 0.2668, 0.4455], ["Si", 0.5209, 0.5239, 0.4447], ["Si", 0.7248, 0.7297, 0.4477], ["Ge", 0.1166, 0.3716, 0.4018], ["Si", 0.3741, 0.1329, 0.4059], ["Ge", 0.1169, 0.8818, 0.4], ["Si", 0.3766, 0.6295, 0.4015], ["Ge", 0.6237, 0.3764, 0.4018], ["Si", 0.8759, 0.1323, 0.4006], ["Ge", 0.6213, 0.8715, 0.4019], ["Si", 0.8721, 0.6273, 0.4039], ["Si", 0.9985, 0.2495, 0.3544], ["Ge", 0.2532, 0.0066, 0.3564], ["Si", 0.9965, 0.7481, 0.3568], ["Ge", 0.2498, 0.5, 0.3572], ["Si", 0.4979, 0.2496, 0.3574], ["Ge", 0.7509, 0.0008, 0.3569], ["Si", 0.4987, 0.7492, 0.3551], ["Ge", 0.7517, 0.5022, 0.3558], ["Si", 0.1236, 0.1264, 0.3114], ["Si", 0.3764, 0.3736, 0.3114], ["Si", 0.1236, 0.6264, 0.3114], ["Si", 0.3764, 0.8736, 0.3114], ["Si", 0.6236, 0.1264, 0.3114], ["Si", 0.8764, 0.3736, 0.3114], ["Si", 0.6236, 0.6264, 0.3114], ["Si", 0.8764, 0.8736, 0.3114], ["Si", 0.9986, 0.0014, 0.2679], ["Si", 0.2514, 0.2486, 0.2679], ["Si", 0.9986, 0.5014, 0.2679], ["Si", 0.2514, 0.7486, 0.2679], ["Si", 0.4986, 0.0014, 0.2679], ["Si", 0.7514, 0.2486, 0.2679], ["Si", 0.4986, 0.5014, 0.2679], ["Si", 0.7514, 0.7486, 0.2679], ["Ge", 0.1236, 0.3736, 0.2234], ["Si", 0.3764, 0.1264, 0.2234], ["Ge", 0.1236, 0.8736, 0.2234], ["Si", 0.3764, 0.6264, 0.2234], ["Ge", 0.6236, 0.3736, 0.2234], ["Si", 0.8764, 0.1264, 0.2234], ["Ge", 0.6236, 0.8736, 0.2234], ["Si", 0.8764, 0.6264, 0.2234], ["Si", 0.9986, 0.2486, 0.1779], ["Ge", 0.2514, 0.0014, 0.1779], ["Si", 0.9986, 0.7486, 0.1779], ["Ge", 0.2514, 0.5014, 0.1779], ["Si", 0.4986, 0.2486, 0.1779], ["Ge", 0.7514, 0.0014, 0.1779], ["Si", 0.4986, 0.7486, 0.1779], ["Ge", 0.7514, 0.5014, 0.1779], ["Si", 0.1236, 0.1264, 0.1334], ["Si", 0.3764, 0.3736, 0.1334], ["Si", 0.1236, 0.6264, 0.1334], ["Si", 0.3764, 0.8736, 0.1334], ["Si", 0.6236, 0.1264, 0.1334], ["Si", 0.8764, 0.3736, 0.1334], ["Si", 0.6236, 0.6264, 0.1334], ["Si", 0.8764, 0.8736, 0.1334], ["Si", 0.9989, 0.0025, 0.0877], ["Si", 0.2498, 0.251, 0.0894], ["Si", 0.0044, 0.4955, 0.0903], ["Si", 0.2528, 0.7496, 0.0894], ["Si", 0.4992, 0.9964, 0.0883], ["Si", 0.7567, 0.2451, 0.089], ["Si", 0.4977, 0.499, 0.0902], ["Si", 0.7518, 0.7492, 0.0903], ["Ge", 0.1083, 0.355, 0.0429], ["Si", 0.3765, 0.127, 0.0445], ["Ge", 0.1221, 0.869, 0.0435], ["Si", 0.3772, 0.6254, 0.0451], ["Ge", 0.6198, 0.3649, 0.0474], ["Si", 0.8872, 0.1336, 0.0396], ["Ge", 0.6202, 0.8606, 0.0433], ["Si", 0.8811, 0.6257, 0.0482], ["Si", 0.0077, 0.2062, 0.9782], ["Ge", 0.2439, 0.0055, 0.998], ["Si", 0.0088, 0.729, 0.9997], ["Ge", 0.2267, 0.5122, 0.0045], ["Si", 0.513, 0.2321, 0.9995], ["Ge", 0.7339, 0.0107, 0.0023], ["Si", 0.5259, 0.7097, 0.9985], ["Ge", 0.7446, 0.5032, 0.0068], ["La", 0.7251, 0.4167, 0.7466], ["Be", 0.8214, 0.2208, 0.911], ["O", 0.7779, 0.8851, 0.7841], ["O", 0.4621, 0.2957, 0.9563], ["Be", 0.0287, 0.6915, 0.7572], ["O", 0.063, 0.326, 0.9541], ["Be", 0.5459, 0.9327, 0.873], ["O", 0.8688, 0.8711, 0.5813], ["O", 0.5698, 0.5552, 0.6537], ["La", 0.7417, 0.998, 0.5261], ["O", 0.1257, 0.1087, 0.9746], ["Be", 0.7994, 0.1891, 0.6804], ["O", 0.5965, 0.9975, 0.596], ["O", 0.0778, 0.7165, 0.8927], ["O", 0.8232, 0.2164, 0.728], ["O", 0.4655, 0.4645, 0.4887], ["Be", 0.0772, 0.5216, 0.5996], ["O", 0.6865, 0.1029, 0.6709], ["O", 0.7928, 0.4383, 0.9569], ["Be", 0.4358, 0.5208, 0.6297], ["O", 0.8843, 0.3705, 0.7939], ["Be", 0.0194, 0.5023, 0.6832], ["O", 0.9453, 0.7874, 0.9573], ["O", 0.3628, 0.9459, 0.6126], ["O", 0.091, 0.8978, 0.6597], ["Be", 0.1061, 0.267, 0.709], ["Be", 0.9482, 0.1842, 0.8457], ["Be", 0.913, 0.2337, 0.7688], ["O", 0.6439, 0.8296, 0.8873], ["La", 0.1956, 0.7589, 0.614], ["O", 0.4544, 0.0486, 0.7429], ["O", 0.8802, 0.8714, 0.8808], ["La", 0.4146, 0.2706, 0.7355], ["La", 0.7524, 0.4804, 0.6198], ["O", 0.764, 0.6407, 0.7401], ["Be", 0.5835, 0.2021, 0.6633], ["O", 0.065, 0.1174, 0.86], ["La", 0.9836, 0.498, 0.9189], ["O", 0.7329, 0.6816, 0.5997], ["O", 0.4171, 0.8545, 0.8802], ["O", 0.3072, 0.0851, 0.8709], ["Be", 0.9333, 0.7434, 0.901], ["O", 0.5368, 0.7179, 0.7961], ["O", 0.6032, 0.3271, 0.6853], ["O", 0.8805, 0.2927, 0.872], ["O", 0.8721, 0.3662, 0.4625], ["O", 0.869, 0.2299, 0.6392], ["La", 0.0342, 0.3199, 0.5355], ["O", 0.3621, 0.8826, 0.4563], ["O", 0.2804, 0.4937, 0.9502], ["La", 0.2913, 0.5552, 0.5269], ["La", 0.531, 0.2909, 0.5338], ["Be", 0.6247, 0.9928, 0.6463], ["O", 0.0928, 0.218, 0.602], ["La", 0.2563, 0.3014, 0.9115], ["La", 0.3656, 0.878, 0.8041], ["O", 0.1274, 0.9089, 0.5592], ["La", 0.3215, 0.9532, 0.5357], ["La", 0.2913, 0.2943, 0.6167], ["Be", 0.3728, 0.9865, 0.9047], ["O", 0.1096, 0.5726, 0.6491], ["Be", 0.8312, 0.7711, 0.6156], ["O", 0.2412, 0.3024, 0.4958], ["La", 0.2689, 0.5814, 0.7062], ["O", 0.4341, 0.4474, 0.584], ["O", 0.9141, 0.1512, 0.9409], ["O", 0.6229, 0.6021, 0.9835], ["O", 0.5521, 0.9914, 0.8261], ["Be", 0.7586, 0.8888, 0.9073], ["O", 0.1815, 0.4375, 0.5736], ["O", 0.2038, 0.0577, 0.7883], ["O", 0.8489, 0.6333, 0.8885], ["O", 0.2188, 0.1749, 0.7088], ["O", 0.0616, 0.5692, 0.7329], ["O", 0.3502, 0.7796, 0.7292], ["La", 0.4313, 0.5377, 0.8169], ["O", 0.0643, 0.3556, 0.6754], ["O", 0.6132, 0.1252, 0.986], ["O", 0.1204, 0.1231, 0.4634], ["O", 0.026, 0.6954, 0.8072], ["O", 0.5819, 0.2517, 0.7813], ["O", 0.5166, 0.5019, 0.7365], ["O", 0.371, 0.75, 0.5535], ["Be", 0.1631, 0.1476, 0.7558], ["O", 0.0776, 0.6443, 0.5694], ["Be", 0.1895, 0.0552, 0.8405], ["O", 0.5143, 0.036, 0.9101], ["O", 0.4229, 0.3729, 0.8679], ["Be", 0.524, 0.4529, 0.6861], ["O", 0.7001, 0.2059, 0.4871], ["O", 0.7731, 0.7894, 0.4922], ["O", 0.0282, 0.5181, 0.492], ["O", 0.154, 0.895, 0.8455], ["O", 0.4019, 0.1511, 0.5677], ["O", 0.6832, 0.2038, 0.9074], ["O", 0.879, 0.7597, 0.6653], ["Be", 0.8089, 0.371, 0.8374], ["La", 0.0009, 0.0246, 0.6058], ["La", 0.742, 0.713, 0.8269], ["O", 0.9607, 0.4233, 0.5979], ["O", 0.5704, 0.8822, 0.6709], ["La", 0.2856, 0.6905, 0.9134], ["O", 0.3673, 0.6503, 0.6384], ["O", 0.1078, 0.6247, 0.9825], ["O", 0.5251, 0.0097, 0.4941], ["O", 0.8665, 0.1437, 0.5595], ["La", 0.0911, 0.4544, 0.7995], ["O", 0.1345, 0.4277, 0.8711], ["La", 0.979, 0.9334, 0.7975], ["Be", 0.4589, 0.064, 0.6056], ["O", 0.8714, 0.5149, 0.6822], ["O", 0.1972, 0.7279, 0.4844], ["O", 0.2752, 0.9437, 0.9448], ["La", 0.5721, 0.7164, 0.7217], ["La", 0.0551, 0.9655, 0.9145], ["La", 0.9916, 0.7625, 0.5185], ["O", 0.2629, 0.6723, 0.8347], ["Be", 0.7988, 0.2196, 0.5935], ["Be", 0.1268, 0.7368, 0.8426], ["Be", 0.9973, 0.3094, 0.6313], ["La", 0.5238, 0.1901, 0.8533], ["La", 0.6704, 0.0543, 0.7614], ["O", 0.4585, 0.148, 0.6509], ["O", 0.0583, 0.2441, 0.7563], ["O", 0.6248, 0.6232, 0.4598], ["La", 0.3404, 0.9705, 0.6896], ["O", 0.9438, 0.9726, 0.4873], ["O", 0.6913, 0.4472, 0.8407], ["O", 0.2824, 0.4274, 0.7673], ["O", 0.8837, 0.1318, 0.8046], ["O", 0.3835, 0.4225, 0.6703], ["La", 0.5317, 0.7645, 0.6044], ["O", 0.501, 0.622, 0.8873], ["O", 0.6865, 0.2977, 0.5838], ["O", 0.4737, 0.7625, 0.9539], ["Be", 0.6297, 0.0893, 0.9337], ["Be", 0.525, 0.7581, 0.9039], ["Be", 0.9943, 0.8253, 0.686], ["O", 0.0152, 0.813, 0.7344], ["La", 0.602, 0.453, 0.9139], ["Be", 0.8452, 0.6477, 0.6982], ["O", 0.7346, 0.9797, 0.9449]]}, "definitions": "The barrier for holes is the channel's valence edge less the insulator's, and that for electrons is the insulator's conduction edge less the channel's. By our own rule, the glass's valence edge passes over one filled level for every 20 anions, which in oxides usually puts it 0.2 to 0.7 eV under the highest, and with nitrogen can put it further. Its conduction edge passes over up to as many empty levels that are spread over fewer than ten atoms.", "run_times": ["r²SCAN and HSE06 on the channel's crystal in our DFT code (8 atoms): 120 s on 16 vCPUs (Intel Xeon).", "melt, quench and vibrations of the glass with PET-MAD, 6 runs (108 atoms): 2,300 to 4,019 s each on 4 vCPUs (AMD EPYC).", "r²SCAN relaxation of the glass in our DFT code, 6 runs (108 atoms): 173 to 615 s each on 16 vCPUs (AMD EPYC, Intel Xeon).", "levels of the glass in our DFT code, once with HSE06 and twice with dielectric-dependent PBE0, 6 runs (108 atoms): 226 to 389 s each on 16 vCPUs (AMD EPYC, Intel Xeon).", "melt and quench of the insulator on the channel with PET-MAD, 10 runs (230 atoms): 471 to 2,095 s each on 16 vCPUs (AMD EPYC, Intel Xeon).", "r²SCAN relaxation of the stack in our DFT code, 10 runs (230 atoms): 203 to 580 s each on 16 vCPUs (Intel Xeon)."]}